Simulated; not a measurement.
{"formula": "BaGeF6", "space_group": "R-3m", "property": "Raman spectrum", "method": {"name": "harmonic modes at Γ, from force constants, Born charges and Raman tensors by perturbation theory in r²SCAN, with Placzek's formula for a powder's areas at 532 nm and 300 K, off resonance", "program": "The DFT code, with our own scripts for the modes, their symmetries and their areas", "known_error": "In our tests on 40 insulators, half of 110 measured Raman lines were met within 1.4%, and nine in ten within 7%; none of those crystals had an imaginary mode at Γ."}, "notes": ["Strongest means of largest area. Widths aren't calculated, and a narrow line may stand taller.", "Only a few kinds of bond are examined in naming a mode's motion, so it may also stretch others.", "The remaining notes are on the crystal's structure and ground state.", "The gap of a halide in r²SCAN is typically 25 to 35% too narrow, by our tests."], "caution": "Some of these results are doubtful; see the notes after them.", "structure": {"cell": {"a": 7.341, "c": 7.107}, "sites": [["Ba", "3a", 0, 0, 0], ["Ge", "3b", 0, 0, 0.5], ["F", "18h", 0.1137, 0.8863, 0.6515]], "relaxed_in": "r²SCAN", "starting_structure": "a measured one from the Crystallography Open Database"}, "values": {"lines_allowed_by_symmetry": 5, "strongest_line_cm-1": null, "strongest_line_percent_of_area": null, "strongest_line_efficiency_1e-9_per_cm_per_sr": null, "total_efficiency_1e-9_per_cm_per_sr": null, "lines": [{"frequency_cm-1": 133, "symmetry": "Eg", "area_percent_of_strongest": null, "kinetic_energy_and_motion": "F 100%; turns GeF₆ groups"}, {"frequency_cm-1": 328, "symmetry": "A1g", "area_percent_of_strongest": null, "kinetic_energy_and_motion": "F 100%; bends GeF₆ groups"}, {"frequency_cm-1": 330, "symmetry": "Eg", "area_percent_of_strongest": null, "kinetic_energy_and_motion": "F 100%; bends GeF₆ groups"}, {"frequency_cm-1": 484, "symmetry": "Eg", "area_percent_of_strongest": null, "kinetic_energy_and_motion": "F 100%; stretches Ge–F antisymmetrically"}, {"frequency_cm-1": 627, "symmetry": "A1g", "area_percent_of_strongest": null, "kinetic_energy_and_motion": "F 100%; stretches Ge–F symmetrically"}], "optical_modes_by_where_symmetry_allows_them": {"Raman": "2A1g + 3Eg", "infrared": "3A2u + 4Eu", "neither Raman nor infrared": "A1u + A2g"}, "mean_electronic_permittivity": 2.25}, "ground_state": {"method": "r²SCAN", "program": "dft", "energy_above_hull_meV_per_atom": 0, "magnetic_order": "none"}, "notes_on_the_results": {"notes": ["By the unsettled areas, the line of largest area, at 627 cm⁻¹ and of symmetry A1g, has an efficiency of 45.0 × 10⁻⁹ per cm and steradian, and 57% of the area of all the lines. Together, they have 79.4 × 10⁻⁹ per cm and steradian.", "No strongest line or area counts as a value, since the structure is unstable as calculated.", "In the vibration at 627 cm⁻¹, with the largest move of an atom taken as 0.1 Å, the first-order changes of length include +0.10 Å for Ge–F (1.80 Å long) and −0.09 to 0.00 Å for Ba–F (2.79 to 2.87 Å long, and changing most at 2.79).", "An imaginary frequency means that in r²SCAN the crystal would distort along that vibration. Moving the atoms along the vibration at 35i cm⁻¹ would lower the space group to R-3.", "An imaginary mode, A2g at 35i cm⁻¹, isn't Raman-active, and so isn't among the lines.", "Its harmonic spectrum, by frozen waves, has a mode of 35i cm⁻¹ at Γ, so the crystal may distort at 0 K, and all of this is for the undistorted structure."]}, "run_times": {"this_property": ["r²SCAN DFPT Γ-point phonons, permittivity and Born charges with their ground state (8 atoms, 100 k-points, further k-points of its own for the field's response): 12 s on 16 vCPUs (AMD EPYC).", "r²SCAN DFPT Raman tensors and χ⁽²⁾ with their ground state (8 atoms, 4×4×4 k-mesh, further k-points of its own for the field's response): 12 s on 16 vCPUs (AMD EPYC).", "Together these used 6.4 vCPU-minutes."]}}